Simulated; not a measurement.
{"formula": "RbLiLa2Te4", "space_group": "Cmcm", "property": "electric field gradients and quadrupole couplings", "method": {"name": "r²SCAN+rVV10", "program": "dft", "known_error": "In our tests on 74 crystals, 83 quadrupole couplings of various elements lay typically 10% from the measured ones, and within 25% four times in five, though small ones can be far off."}, "notes": ["The gradients are for atoms at rest. Vzz is the tensor's principal value of largest size. A coupling is the size of eQVzz/h, for the isotope's tabulated quadrupole moment Q (Stone, IAEA, INDC(NDS)-0833, 2021). A site's number counts its element's sites in the structure's order.", "Spin–orbit coupling is left out, which can move the gradients at and beside Te. In our tests it moved some heavy elements' by next to nothing, and Bi's in Bi₂Se₃ by over half.", "The remaining notes are on the crystal's structure and ground state.", "The gap in r²SCAN+rVV10 is typically 20 to 30% too narrow, by our tests.", "With spin–orbit coupling a gap in r²SCAN+rVV10 is usually too narrow, so it needn't be nearer the real one than the gap without."], "caution": "Some of these results are doubtful; see the notes after them.", "values": {"sites": {"Rb": {"Vzz_1e21_V_per_m2": 1.46, "asymmetry": 0.02, "isotope": "87Rb", "quadrupole_coupling_size_MHz": 4.7, "highest_NQR_line_MHz": 2.35}, "Li": {"Vzz_1e21_V_per_m2": -0.05, "asymmetry": 0.33, "isotope": "7Li", "quadrupole_coupling_size_MHz": 0.049, "highest_NQR_line_MHz": 0.025}, "La": {"Vzz_1e21_V_per_m2": -1.96, "asymmetry": 0.94, "Vzz_axis": "towards a neighbouring Te", "isotope": "139La", "quadrupole_coupling_size_MHz": 9.76, "highest_NQR_line_MHz": 1.89}, "Te1": {"Vzz_1e21_V_per_m2": 4.68, "asymmetry": 0.68}, "Te2": {"Vzz_1e21_V_per_m2": 1.72, "asymmetry": 0.09}, "Te3": {"Vzz_1e21_V_per_m2": 1.64, "asymmetry": 0.78}}}, "structure": {"cell": {"a": 4.668, "b": 15.478, "c": 16.084}, "sites": [["Rb", "4c", 0, 0.1106, 0.25], ["Li", "4c", 0, 0.8387, 0.25], ["La", "8f", 0, 0.366, 0.062], ["Te", "4a", 0, 0, 0], ["Te", "4c", 0, 0.4319, 0.25], ["Te", "8f", 0, 0.2662, 0.6126]], "relaxed_in": "r²SCAN+rVV10", "starting_structure": "a calculated one from the Alexandria database"}, "ground_state": {"method": "r²SCAN+rVV10", "program": "dft", "energy_above_hull_meV_per_atom": 10, "magnetic_order": "none"}, "notes_on_the_results": {"notes": ["Where the asymmetry is near 1, Vzz's sign and axis say little."]}, "run_times": {"this_property": ["r²SCAN+rVV10 single point with electric field gradients (16 atoms, 80 k-points): 22 s on 16 vCPUs (Intel Xeon)."]}}